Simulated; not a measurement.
{"formula": "Ag2HgGeS4", "space_group": "Pc", "property": "point defect", "of": {"defect": "S vacancy", "site": ["S", "2a", 0.3676, 0.3322, 0.267]}, "method": {"name": "HSE06 supercell at one k-point, with the atoms held where r²SCAN left them after a search in PBEsol, and corrected for its size", "program": "VASP 6.6.1, with our DFT code for the band gap and the permittivities, and pydefect 0.10.1 for the correction", "known_error": "Seven anion vacancies' levels were 0.5 eV from measured ones on average."}, "notes": ["The remaining notes are on the crystal's structure and ground state.", "r²SCAN puts Cu's and Ag's filled d levels too high, so such a compound's gap is typically 0.6 to 1.1 eV too narrow, and can close."], "caution": "Some of these results are doubtful; see the notes after them.", "structure": {"cell": {"a": 6.661, "b": 6.928, "c": 10.405, "beta": 129.46}, "sites": [["Ag", "2a", 0, 0.1512, 0], ["Ag", "2a", 0.2283, 0.317, 0.7537], ["Hg", "2a", 0.7211, 0.3116, 0.2383], ["Ge", "2a", 0.491, 0.1822, 0.4975], ["S", "2a", 0.1596, 0.1835, 0.5001], ["S", "2a", 0.3676, 0.3322, 0.267], ["S", "2a", 0.6081, 0.1179, 0.9922], ["S", "2a", 0.8278, 0.3295, 0.7285]], "relaxed_in": "r²SCAN", "starting_structure": "a calculated one from the Materials Project"}, "values": {"host_band_gap_eV": 1.54, "stable_charges": null, "transition_levels": [{"charges": "+2/0", "above_valence_band_eV": null, "below_conduction_band_eV": null}]}, "ground_state": {"method": "r²SCAN", "program": "our DFT code", "energy_above_hull_meV_per_atom": 0, "magnetic_order": "none"}, "notes_on_the_results": {"notes": ["Charges from +2 to 0 were calculated, in a supercell of 48 atoms whose images lie 9.6 Å apart. There, at one mean-value k-point, away from Γ, VASP relaxed nine defect structures with PBEsol, and then, with r²SCAN, the best at each charge that the defect held. A relaxation stops, often at its first step in the second functional, once it is predicted to gain under 4 meV more in the first or 8 meV in the second, and that gain is counted. One that runs out of steps may have up to 50 meV left. The size correction (after Kumagai and Oba) uses a static permittivity of 12.0 to 13.4 by axis. Of three sites it is on the one that is lowest at a charge of +2, by 0.03 and 0.24 eV in PBEsol. Its other charges were started only there, and on another site its levels may differ. Of the four sites that S has, only three were calculated.", "VASP then ran HSE06 on two of the defect's structures and on the perfect cell, with the atoms held. Those are the states that were stable in r²SCAN or might become so, and the hybrid hasn't tested any other charge. The valence-band top is the perfect cell's highest level, moved by r²SCAN's step from its k-point to the true top, and the gap of 1.5 eV is HSE06's by our DFT code. These values leave out spin–orbit coupling, which narrows the ground state's gap by 0.02 eV.", "As the Fermi level rises through the gap, the defect's charge seems to go from +2 to 0. (+2/0) isn't settled: at a charge of +1, the search for a trapped electron found only one that has at most a quarter of its orbital on any one atom, and whose depth this method can't give. Such a carrier can still be a small polaron that one atom shares with its neighbours. By r²SCAN or r²SCAN+rVV10, with the self-interaction taken out, most that we examined had over two thirds of their orbital on seven atoms. Whatever that state's energy, the charges +2 and 0 cross 0.72 eV above the valence-band top and 0.82 eV below the conduction-band bottom. The charge of 0 may not be stable at all, since the state at a charge of +1 may lie lower. No negative state was found to be stable in the gap.", "Counting from the valence-band top, the study from r²SCAN's energies, in the same gap, has (+2/0) unsettled at 0.66 eV. Not all of that study's levels are settled.", "At a charge of +2, its nearest Ge (at first 2.24 Å away) moves about 0.7 Å outwards, its nearest Hg (at first 2.56 Å away) moves about 0.75 Å outwards, and its 2 nearest Ag (at first 2.58 Å away) move about 0.65 Å outwards. At a charge of 0, its nearest Ge (at first 2.24 Å away) moves about 0.5 Å inwards, its nearest Hg (at first 2.56 Å away) moves about 0.75 Å outwards, and its 2 nearest Ag (at first 2.58 Å away) move about 0.6 Å outwards.", "No run was made at a negative charge, since the search stops where PBEsol shows no level of the defect's own for more electrons, so such a state isn't ruled out.", "The study in r²SCAN has these doubts, which the hybrid hasn't tested. A separate search, for the crystal's doping limits, found this defect lower, with a formation energy at the valence-band top of 2.33 eV at a charge of −1 and 3.79 eV at −2, though perhaps on another site. So a stable charge or a level may be missing or wrong here."]}, "run_times": {"this_property": ["Our DFT code, HSE06 single point with band energies (16 atoms, 54 k-points, bands at 1 k-point): 2.2 min on 32 vCPUs (AMD EPYC).", "Our DFT code, r²SCAN single point with band energies (16 atoms, 54 k-points, bands at 4 k-points): 20 s on 4 vCPUs (AMD EPYC 9R45).", "Our DFT code, r²SCAN DFPT Γ-point phonons, permittivity and Born charges with their ground state (16 atoms, 72 k-points, 294-point k-mesh for the density and further k-points of its own for the field's response): 9.4 min on 16 vCPUs (Intel Xeon).", "pydefect, finite-size charge corrections, 13 runs: 2 to 3 s each on 4 vCPUs (AMD EPYC), summing to 31 s.", "Its runs, timed or not, include those on the perfect crystal, and the semilocal search for the defect's structures."]}}